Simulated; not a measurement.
{"formula": "Y2RhCu", "space_group": "Fm-3m", "property": "plasma frequency and Fermi velocity", "method": {"name": "r²SCAN", "program": "The DFT code and BoltzTraP2 26.3.1", "known_error": "In our tests on 28 metals, its plasma frequencies missed the measured ones by 13% in the median and were mostly too high, most of all in the magnets Fe and FeSn, at 1.7 and 2.6 times the measured."}, "notes": ["BoltzTraP2 interpolated the bands from 104 irreducible k-points. The sums over the Fermi surface are at 300 K, without spin–orbit coupling. The plasma frequency is Drude's, unscreened. All electrons are taken to have one mean free path λ, which isn't calculated. Correlations that make electrons heavier are left out."], "caution": "The crystal's structure or ground state is in some doubt; see the notes after the results.", "values": {"plasma_frequency_eV": 5.49, "rms_fermi_velocity_1e5_m_per_s": 6.18, "resistivity_times_mean_free_path_1e-16_ohm_m2": 10.5}, "structure": {"cell": {"a": 6.878}, "sites": [["Y", "8c", 0.25, 0.25, 0.25], ["Rh", "4a", 0, 0, 0], ["Cu", "4b", 0.5, 0.5, 0.5]], "relaxed_in": "r²SCAN", "starting_structure": "a calculated one from the Open Quantum Materials Database"}, "ground_state": {"method": "r²SCAN", "program": "dft", "energy_above_hull_meV_per_atom": 31, "magnetic_order": "none"}, "notes_on_the_results": {"notes": ["On their own k-mesh, these sums have 0.61 states per eV and atom at the Fermi level.", "The remaining notes are on the crystal's structure and ground state.", "The crystal lies 31 meV per atom above another structure of this formula, one from OQMD in space group P2_1/m."]}, "run_times": {"this_property": ["r²SCAN single point with band energies, 3 runs (4 atoms, 8×8×8 k-mesh): from 7 s (bands at 45 k-points) to 17 s (bands at 320 k-points) on 4 vCPUs (Intel Xeon), summing to 33 s.", "BoltzTraP2, band interpolation and Boltzmann transport, 2 runs (4 atoms, 3 bands): 7 s (45 irreducible k-points) and 7 s (104 irreducible k-points) on 4 vCPUs (AMD EPYC).", "Together these used 3.1 vCPU-minutes."]}}